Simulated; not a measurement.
{"formula": "Ba2AuZn3Ga4", "space_group": "P-4m2", "property": "Mössbauer parameters", "of": {"nucleus": "197Au"}, "method": {"name": "r²SCAN", "program": "dft", "known_error": "Those of linear gold(I) were 11 to 38% too small, and those of square-planar gold(III) up to 1.9 mm/s off, most of all where the measured one is near zero."}, "notes": ["Spin–orbit coupling is left out, which can move the gradients at and beside Au. In our tests it moved some heavy elements' by next to nothing, and Bi's in Bi₂Se₃ by over half.", "The line was fitted to shifts from −1.47 to +2.45 mm/s, so one outside that range may be further off."], "structure": {"cell": {"a": 4.536, "c": 10.799}, "sites": [["Ba", "2g", 0, 0.5, 0.2495], ["Au", "1a", 0, 0, 0], ["Zn", "1b", 0.5, 0.5, 0], ["Zn", "2g", 0, 0.5, 0.6264], ["Ga", "1c", 0.5, 0.5, 0.5], ["Ga", "1d", 0, 0, 0.5], ["Ga", "2g", 0, 0.5, 0.8758]], "relaxed_in": "r²SCAN", "starting_structure": "a calculated one from the Alexandria database"}, "values": {"sites": {"Au": {"isomer_shift_mm_per_s": null, "quadrupole_splitting_mm_per_s": 0.54, "Vzz_1e21_V_per_m2": 5.13, "asymmetry": 0, "Vzz_axis": "along c"}}}, "ground_state": {"method": "r²SCAN", "program": "dft", "energy_above_hull_meV_per_atom": 61, "magnetic_order": "none"}, "notes_on_the_results": {"notes": ["The parameters are for atoms at rest. Velocities are for the γ ray of 77.3 keV. The splitting has the sign of eQVzz, for the ground level's tabulated quadrupole moment Q of +547 mb (Stone, IAEA, INDC(NDS)-0833, 2021).", "At Au the isomer shift comes out as +3.83 mm/s.", "At Au, a coarser mesh of k-points changes the quadrupole splitting by 0.05 mm/s.", "By Löwdin's projections in the DFT code, Au's d orbitals hold 9.60 electrons, and dxy + dx²−y² − (dxz + dyz)/2 − dz² is 0.00, with z along the axis of Vzz. These counts move charge from anions to cations, so they compare only between sites with like neighbours, and to about 0.03 electron. A positive imbalance makes Vzz more positive, but uneven p orbitals, which aren't counted, often outweigh it.", "The isomer shift is against a source in Pt, from the density at the nucleus by a straight line that is fitted to the measured shifts of 12 sites. It misses those by nearly a fifth of their range, so the shift isn't given as a value."]}, "run_times": {"this_property": ["r²SCAN single point with electric field gradients (10 atoms, 1,800 k-points): 40 s on 4 vCPUs (Intel Xeon).", "r²SCAN single point with electric field gradients on a coarser k-mesh as a check (10 atoms, 784 k-points): 55 s on 4 vCPUs (Intel Xeon).", "r²SCAN single point (10 atoms, 384 k-points): 42 s on 4 vCPUs (AMD EPYC).", "Together these used 9.1 vCPU-minutes."]}}